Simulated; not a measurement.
{"formula": "SnTeO4", "space_group": "Pnc2", "property": "Raman spectrum", "method": {"name": "harmonic modes at Γ, from force constants, Born charges and Raman tensors by perturbation theory in r²SCAN, with Placzek's formula for a powder's areas at 532 nm and 300 K, off resonance", "program": "The DFT code, with our own scripts for the modes, their symmetries and their areas", "known_error": "In our tests on 40 insulators, half of 110 measured Raman lines were met within 1.4%, and nine in ten within 7%; none of those crystals had an imaginary mode at Γ."}, "notes": ["Strongest means of largest area. Widths aren't calculated, and a narrow line may stand taller.", "A mode whose frequency is imaginary or zero has no Raman strength.", "Only a few kinds of bond are examined in naming a mode's motion, so it may also stretch others.", "A negative frequency is an imaginary one.", "Stability away from Γ wasn't calculated.", "The values leave out spin–orbit coupling.", "The remaining notes are on the crystal's structure and ground state.", "The gap in r²SCAN is typically 20 to 30% too narrow, by our tests."], "caution": "Some of these results are doubtful; see the notes after them.", "values": {"lines_allowed_by_symmetry": 33, "strongest_line_cm-1": null, "strongest_line_percent_of_area": null, "strongest_line_efficiency_1e-9_per_cm_per_sr": null, "total_efficiency_1e-9_per_cm_per_sr": null, "lines": [{"frequency_cm-1": -99, "symmetry": "B2", "area_percent_of_strongest": null, "kinetic_energy_and_motion": "O 65%, Te 19%, Sn 16%"}, {"frequency_cm-1": 85, "symmetry": "B1", "area_percent_of_strongest": null, "kinetic_energy_and_motion": "Te 60%, Sn 23%, O 17%"}, {"frequency_cm-1": 104, "symmetry": "B2", "area_percent_of_strongest": null, "kinetic_energy_and_motion": "Te 78%"}, {"frequency_cm-1": 133, "symmetry": "B1", "area_percent_of_strongest": null, "kinetic_energy_and_motion": "O 68%, Sn 32%"}, {"frequency_cm-1": 141, "symmetry": "B1", "area_percent_of_strongest": null, "kinetic_energy_and_motion": "O 93%"}, {"frequency_cm-1": 142, "symmetry": "A1", "area_percent_of_strongest": null, "kinetic_energy_and_motion": "Sn 49%, Te 36%, O 15%"}, {"frequency_cm-1": 162, "symmetry": "A2", "area_percent_of_strongest": null, "kinetic_energy_and_motion": "Te 45%, Sn 44%"}, {"frequency_cm-1": 172, "symmetry": "B2", "area_percent_of_strongest": null, "kinetic_energy_and_motion": "Te 39%, Sn 34%, O 27%"}, {"frequency_cm-1": 200, "symmetry": "B2", "area_percent_of_strongest": null, "kinetic_energy_and_motion": "Sn 70%, O 20%"}, {"frequency_cm-1": 235, "symmetry": "B1", "area_percent_of_strongest": null, "kinetic_energy_and_motion": "Te 50%, O 41%"}, {"frequency_cm-1": 238, "symmetry": "A1", "area_percent_of_strongest": null, "kinetic_energy_and_motion": "O 89%"}, {"frequency_cm-1": 246, "symmetry": "A2", "area_percent_of_strongest": null, "kinetic_energy_and_motion": "Te 48%, Sn 46%"}, {"frequency_cm-1": 270, "symmetry": "B2", "area_percent_of_strongest": null, "kinetic_energy_and_motion": "O 91%"}, {"frequency_cm-1": 282, "symmetry": "A1", "area_percent_of_strongest": null, "kinetic_energy_and_motion": "O 85%"}, {"frequency_cm-1": 283, "symmetry": "B1", "area_percent_of_strongest": null, "kinetic_energy_and_motion": "Sn 47%, O 27%, Te 26%"}, {"frequency_cm-1": 300, "symmetry": "A2", "area_percent_of_strongest": null, "kinetic_energy_and_motion": "O 100%"}, {"frequency_cm-1": 303, "symmetry": "B2", "area_percent_of_strongest": null, "kinetic_energy_and_motion": "O 87%"}, {"frequency_cm-1": 326, "symmetry": "B1", "area_percent_of_strongest": null, "kinetic_energy_and_motion": "O 62%, Sn 31%"}, {"frequency_cm-1": 330, "symmetry": "A2", "area_percent_of_strongest": null, "kinetic_energy_and_motion": "O 91%"}, {"frequency_cm-1": 396, "symmetry": "A1", "area_percent_of_strongest": null, "kinetic_energy_and_motion": "O 99%; stretches Sn–O"}, {"frequency_cm-1": 409, "symmetry": "B2", "area_percent_of_strongest": null, "kinetic_energy_and_motion": "O 90%; stretches Te–O"}, {"frequency_cm-1": 428, "symmetry": "B1", "area_percent_of_strongest": null, "kinetic_energy_and_motion": "O 85%; stretches Sn–O"}, {"frequency_cm-1": 438, "symmetry": "A2", "area_percent_of_strongest": null, "kinetic_energy_and_motion": "O 100%; stretches Te–O"}, {"frequency_cm-1": 452, "symmetry": "A1", "area_percent_of_strongest": null, "kinetic_energy_and_motion": "O 95%; stretches Te–O and Sn–O"}, {"frequency_cm-1": 481, "symmetry": "A2", "area_percent_of_strongest": null, "kinetic_energy_and_motion": "O 97%; stretches Sn–O"}, {"frequency_cm-1": 554, "symmetry": "B2", "area_percent_of_strongest": null, "kinetic_energy_and_motion": "O 96%; stretches Sn–O"}, {"frequency_cm-1": 557, "symmetry": "A1", "area_percent_of_strongest": null, "kinetic_energy_and_motion": "O 98%; stretches Sn–O"}, {"frequency_cm-1": 564, "symmetry": "B1", "area_percent_of_strongest": null, "kinetic_energy_and_motion": "O 94%; stretches Sn–O"}, {"frequency_cm-1": 599, "symmetry": "B1", "area_percent_of_strongest": null, "kinetic_energy_and_motion": "O 93%; stretches Te–O"}, {"frequency_cm-1": 624, "symmetry": "B2", "area_percent_of_strongest": null, "kinetic_energy_and_motion": "O 95%; stretches Sn–O"}, {"frequency_cm-1": 632, "symmetry": "A1", "area_percent_of_strongest": null, "kinetic_energy_and_motion": "O 98%; stretches Sn–O and Te–O"}, {"frequency_cm-1": 644, "symmetry": "A2", "area_percent_of_strongest": null, "kinetic_energy_and_motion": "O 100%; stretches Sn–O"}, {"frequency_cm-1": 673, "symmetry": "A2", "area_percent_of_strongest": null, "kinetic_energy_and_motion": "O 94%; stretches Te–O"}], "optical_modes_by_where_symmetry_allows_them": {"Raman": "8A2", "Raman and infrared": "7A1 + 9B1 + 9B2"}, "mean_electronic_permittivity": 5.22}, "structure": {"cell": {"a": 5.33, "b": 5.251, "c": 5.706}, "sites": [["Sn", "2a", 0, 0, 0], ["Te", "2b", 0.5, 0, 0.3331], ["O", "4c", 0.165, 0.2403, 0.2724], ["O", "4c", 0.3206, 0.6827, 0.5883]], "relaxed_in": "r²SCAN", "starting_structure": "a calculated one from the Alexandria database"}, "ground_state": {"method": "r²SCAN", "program": "dft", "energy_above_hull_meV_per_atom": 119, "magnetic_order": "none"}, "notes_on_the_results": {"notes": ["By the unsettled areas, the line of largest area above 50 cm⁻¹, at 452 cm⁻¹ and of symmetry A1, has an efficiency of 655 × 10⁻⁹ per cm and steradian, and 22% of the area of all the transverse lines above 50 cm⁻¹. Together, they have 2993 × 10⁻⁹ per cm and steradian.", "The line at 557 cm⁻¹ is 65% as strong as the strongest, so the calculation's error could make them change places.", "No strongest line or area counts as a value, since the structure is unstable as calculated.", "In the vibration at 452 cm⁻¹, with the largest move of an atom taken as 0.1 Å, the first-order changes of length include −0.07 to +0.09 Å for Te–O (1.95 to 2.21 Å long, and changing most at 1.95) and −0.04 to +0.09 Å for Sn–O (2.02 to 2.19 Å long, and changing most at 2.08).", "For the three strongest lines by the unsettled areas, the sites with at least 15% of the kinetic energy are: O2 (54%) and O1 (41%) in the A1 line at 452 cm⁻¹; O1 (53%) and O2 (44%) in the A1 line at 557 cm⁻¹; O2 (73%) and O1 (17%) in the B2 line at 409 cm⁻¹. An element's sites are numbered in the structure's order.", "With a least direct gap of only 2.40 eV in r²SCAN, the Raman strengths are rough, and in our test a gap of 1.2 eV gave ZnO the wrong strongest line. They grow fast as a gap narrows, so any error in the gap shows in them, and a laser of 2.33 eV that is near the real gap, or above it, gives other strengths, by resonance.", "An imaginary frequency means that in r²SCAN the crystal would distort along that vibration. Moving the atoms along the vibration at 99i cm⁻¹ would lower the space group to Pc.", "Polar modes are given at their transverse frequencies, with only the Raman area that is scattered within about 15 cm⁻¹ of those. Their longitudinal and oblique waves scatter at other frequencies, up to 696 cm⁻¹, and are left out of the lines, the total and the shares."]}, "run_times": {"this_property": ["r²SCAN DFPT Γ-point phonons, permittivity and Born charges with their ground state (12 atoms, 96 k-points, further k-points of its own for the field's response): 67 s on 16 vCPUs (Intel Xeon).", "r²SCAN DFPT Raman tensors and χ⁽²⁾ with their ground state (12 atoms, 100 k-points, 5×5×5 k-mesh for the density and further k-points of its own for the field's response): 2.3 min on 16 vCPUs (Intel Xeon).", "Together these used 55 vCPU-minutes."]}}